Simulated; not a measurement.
{"formula": "Ra2Pb3O8", "space_group": "C2/m", "property": "electric field gradients and quadrupole couplings", "method": {"name": "r²SCAN", "program": "dft", "known_error": "In our tests on 74 crystals, 83 quadrupole couplings of various elements lay typically 10% from the measured ones, and within 25% four times in five, though small ones can be far off."}, "notes": ["The gradients are for atoms at rest. Vzz is the tensor's principal value of largest size. A coupling is the size of eQVzz/h, for the isotope's tabulated quadrupole moment Q (Stone, IAEA, INDC(NDS)-0833, 2021). A site's number counts its element's sites in the structure's order.", "Spin–orbit coupling is left out, which can move the gradients at and beside Pb. In our tests it moved some heavy elements' by next to nothing, and Bi's in Bi₂Se₃ by over half.", "We haven't compared a gradient at Ra, Pb1 and Pb2 with measurement, so the known error doesn't cover it.", "The remaining notes are on the crystal's structure and ground state.", "Nearly all the compounds of Ra from which the hull is built are copies of like elements' compounds, so a missing competing phase is likelier than usual.", "The gap in r²SCAN is typically 20 to 30% too narrow, by our tests."], "caution": "Some of these results are doubtful; see the notes after them.", "values": {"sites": {"Ra": {"Vzz_1e21_V_per_m2": -30.3, "asymmetry": 0.6}, "Pb1": {"Vzz_1e21_V_per_m2": 17.1, "asymmetry": 0.93}, "Pb2": {"Vzz_1e21_V_per_m2": 19.2, "asymmetry": 0.53}, "O1": {"Vzz_1e21_V_per_m2": -5.08, "asymmetry": 0.11, "Vzz_axis": "at 62° to its shortest bond (to Pb)", "isotope": "17O", "quadrupole_coupling_size_MHz": 3.14, "highest_NQR_line_MHz": 0.94}, "O2": {"Vzz_1e21_V_per_m2": -9.22, "asymmetry": 0.88, "Vzz_axis": "at 86° to its shortest bond (to Pb)", "isotope": "17O", "quadrupole_coupling_size_MHz": 5.71, "highest_NQR_line_MHz": 1.54}, "O3": {"Vzz_1e21_V_per_m2": -9.18, "asymmetry": 0.76, "Vzz_axis": "at 87° to its shortest bond (to Pb)", "isotope": "17O", "quadrupole_coupling_size_MHz": 5.69, "highest_NQR_line_MHz": 1.56}}}, "structure": {"cell": {"a": 13.044, "b": 6.838, "c": 5.74, "beta": 110.4}, "sites": [["Ra", "4i", 0.2829, 0, 0.8312], ["Pb", "2a", 0, 0, 0], ["Pb", "4h", 0, 0.2594, 0.5], ["O", "4i", 0.0938, 0, 0.405], ["O", "4i", 0.393, 0, 0.5147], ["O", "8j", 0.0962, 0.2162, 0.8874]], "relaxed_in": "r²SCAN", "starting_structure": "a guess, made by putting other elements into another crystal's structure, with its cell estimated from like compounds, by learned potentials and a fit to DFT's volumes"}, "ground_state": {"method": "r²SCAN", "program": "dft", "energy_above_hull_meV_per_atom": 9, "magnetic_order": "none"}, "notes_on_the_results": {"notes": ["By Löwdin's projections, O1's p orbital along the axis of Vzz holds 1.73 electrons, and the two across it 1.61 each on average; O2's p orbital along the axis of Vzz holds 1.82 electrons, and the two across it 1.57 each on average; O3's p orbital along the axis of Vzz holds 1.81 electrons, and the two across it 1.58 each on average. These counts move charge from anions to cations, so they compare only between sites with like neighbours, and to about 0.03 electron. In our tests such counts followed large changes of a gradient, but not always those of about 10%.", "Where the asymmetry is near 1, Vzz's sign and axis say little."]}, "run_times": {"this_property": ["r²SCAN single point with electric field gradients (13 atoms, 189 k-points): 11 s on 16 vCPUs (Intel Xeon).", "r²SCAN single point (13 atoms, 189 k-points): 14 s on 16 vCPUs (Intel Xeon).", "Together these used 6.7 vCPU-minutes."]}}